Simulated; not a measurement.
{"formula": "CsAs2S4", "space_group": "P-1", "property": "spin–orbit splittings at the band edges", "method": {"name": "r²SCAN with spin–orbit coupling", "program": "dft", "known_error": "In our tests on 11 semiconductors with no atom heavier than tellurium, r²SCAN's split-off energies were typically 5% under the measured ones (in Carrier and Wei, arXiv:cond-mat/0403409), while its gaps are usually too narrow, and its spin splittings have had only one test against measurement (Sakano et al., arXiv:1205.3005)."}, "notes": ["The bands, and so the gap, were made self-consistent with spin–orbit coupling, with no atom moved.", "The crystal has an inversion, which with time reversal keeps every level twofold, so no band's spins are split.", "Coordinates of k are in the reciprocal axes of the conventional cell.", "The remaining notes are on the crystal's structure and ground state.", "The gap in r²SCAN+rVV10 is typically 20 to 30% too narrow, by our tests."], "values": {"r²SCAN_gap_without_the_coupling_eV": 1.98, "r²SCAN_gap_with_the_coupling_eV": 1.97, "valence_top_at": "near k = (0.06, 0.02, 0.48)", "conduction_bottom_at": "zone-boundary point k = (0.5, −0.5, 0)", "valence_spin_splitting_meV": 0, "valence_spin_splitting_coefficient_α_eV_Å": 0, "conduction_spin_splitting_meV": 0, "conduction_spin_splitting_coefficient_α_eV_Å": 0}, "structure": {"cell": {"a": 6.285, "b": 6.499, "c": 9.458, "alpha": 91.14, "beta": 98.82, "gamma": 103.82}, "sites": [["Cs", "2i", 0.1533, 0.3156, 0.4219], ["As", "2i", 0.1737, 0.355, 0.9419], ["As", "2i", 0.4141, 0.8823, 0.1883], ["S", "2i", 0.0762, 0.8024, 0.2614], ["S", "2i", 0.1634, 0.6926, 0.9162], ["S", "2i", 0.4239, 0.9248, 0.5828], ["S", "2i", 0.4687, 0.415, 0.7773]], "relaxed_in": "r²SCAN+rVV10", "starting_structure": "a guess, made by putting other elements into another crystal's structure, and relaxing or resizing it with learned potentials"}, "ground_state": {"method": "r²SCAN+rVV10", "program": "dft", "energy_above_hull_meV_per_atom": 22, "magnetic_order": "none"}, "notes_on_the_results": {"notes": ["Without the coupling, neither edge is a threefold level that lies clear of the other bands, so no split-off energy is given."]}, "run_times": {"this_property": ["r²SCAN single point (14 atoms, 24 k-points): 15 s on 4 vCPUs (Intel Xeon).", "r²SCAN single point (14 atoms, 120 k-points): 6 s on 16 vCPUs (AMD EPYC).", "r²SCAN single point with band energies, 3 runs (14 atoms, 24 k-points): from 7 s (bands at 96 k-points) to 8 s (bands at 60 k-points) on 16 vCPUs, summing to 23 s.", "r²SCAN+SOC single point with band energies (14 atoms, 24 k-points, with a search for the band edges over many further k-points): 28 s on 16 vCPUs (AMD EPYC).", "Together these used 16 vCPU-minutes."]}}